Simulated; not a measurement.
{"formula": "Ba3V2O8", "space_group": "R-3m", "property": "Seebeck coefficient against doping and temperature", "of": {"carriers": "electrons"}, "method": {"name": "Boltzmann equation at a constant relaxation time, on HSE06's bands with spin–orbit coupling, as our own script fitted them to its levels and r²SCAN's", "program": "The DFT code and BoltzTraP2 26.3.1", "known_error": "In our only tests with gaps over 1 eV in r²SCAN, on three oxides and TiCoSb, whose gaps reach 2.2 eV, it fell short of all 14 measured coefficients, typically by a third."}, "notes": ["BoltzTraP2 interpolated the bands from 60 k-points that symmetry leaves distinct, and misses further points near the edges by about 2 meV.", "Each mass is that of one parabolic band with as many electrons and the same conductivity or Seebeck coefficient.", "The values without an axis are for grains of all orientations side by side.", "While one sign of carrier conducts, the coefficient depends on how the relaxation time changes with energy, and not on its length. The second set of values has scattering in proportion to the density of states, which in doped crystals missed measurements by more, nearly always falling short, and sometimes had the wrong sign.", "Doping only moves the Fermi level in the static crystal's bands, which is crude at 10²¹ per cm³. Phonon drag and polarons are left out, and whether the crystal can be so doped or so heated isn't calculated.", "The remaining notes are on the crystal's structure and ground state.", "In our tests on thirteen oxides of pentavalent V, the gap in r²SCAN was from 13% narrower than the measured one to 30% wider, and more often wider."], "caution": "Some of these results are doubtful; see the notes after them.", "structure": {"cell": {"a": 5.79, "c": 21.345}, "sites": [["Ba", "3a", 0, 0, 0], ["Ba", "6c", 0, 0, 0.2051], ["V", "6c", 0, 0, 0.4072], ["O", "6c", 0, 0, 0.3277], ["O", "18h", 0.161, 0.839, 0.5657]], "relaxed_in": "r²SCAN", "starting_structure": "a measured one from the Crystallography Open Database"}, "values": {"net_doping_per_cm3": [1e+18, 1e+19, 1e+20, 1e+21], "seebeck_coefficient_microvolt_per_K": {"300 K": [-676, -478, -283, -108], "600 K": [-749, -550, -352, -158], "900 K": [-788, -590, -392, -195]}, "seebeck_coefficient_with_scattering_by_density_of_states_microvolt_per_K": {"300 K": [-619, -421, -228, -64], "600 K": [-700, -502, -304, -113], "900 K": [-745, -547, -349, -152]}, "seebeck_coefficient_by_axis_microvolt_per_K": {"a": {"300 K": [-676, -477, -282, -106], "600 K": [-749, -550, -353, -159], "900 K": [-791, -593, -395, -199]}, "c": {"300 K": [-677, -479, -284, -109], "600 K": [-748, -550, -352, -156], "900 K": [-783, -585, -386, -188]}}, "conductivity_over_relaxation_time_1e18_per_ohm_m_s": {"300 K": [0.013, 0.13, 1.3, 12], "600 K": [0.0098, 0.098, 0.97, 8.5], "900 K": [0.0067, 0.067, 0.66, 5.9]}, "conductivity_over_relaxation_time_by_axis_1e18_per_ohm_m_s": {"a": {"300 K": [0.012, 0.12, 1.2, 10], "600 K": [0.0088, 0.088, 0.86, 7.5], "900 K": [0.006, 0.06, 0.6, 5.3]}, "c": {"300 K": [0.016, 0.16, 1.6, 14], "600 K": [0.012, 0.12, 1.2, 10], "900 K": [0.008, 0.08, 0.79, 7.0]}}, "fermi_level_above_the_conduction_band_bottom_eV": {"300 K": [-0.14, -0.08, -0.02, 0.07], "600 K": [-0.34, -0.22, -0.1, 0.04], "900 K": [-0.57, -0.39, -0.21, -0.02]}, "conductivity_mass_in_electron_masses": {"300 K": [2.1, 2.1, 2.1, 2.4], "600 K": [2.9, 2.9, 2.9, 3.3], "900 K": [4.2, 4.2, 4.3, 4.8]}, "seebeck_mass_in_electron_masses": {"300 K": [4.1, 4.1, 4.1, 3.9], "600 K": [3.6, 3.6, 3.6, 3.3], "900 K": [3.3, 3.3, 3.2, 3.1]}, "highest_power_factor_over_relaxation_time_1e10_W_per_m_K2_s": {"300 K": 15, "600 K": 22, "900 K": 22}, "doping_at_that_power_factor_per_cm3": {"300 K": 5e+20, "600 K": 7e+20, "900 K": 1e+21}, "seebeck_coefficient_at_that_power_factor_microvolt_per_K": {"300 K": -156, "600 K": -186, "900 K": -195}, "gap_of_these_bands_eV": 5.37}, "ground_state": {"method": "r²SCAN", "program": "dft", "energy_above_hull_meV_per_atom": 0, "magnetic_order": "none"}, "notes_on_the_results": {"notes": ["The bands are r²SCAN's, corrected by a fit to HSE06's own levels at 35 k-points. Near the edges the fit misses a point that is left out of it by about 4 meV, on average.", "The bands have a gap of 5.37 eV, against a gap of 4.18 eV in r²SCAN with spin–orbit coupling.", "Within 0.3 eV of their bottom, the conduction bands have minima at the zone-boundary point k = (0.5, 0, 0.5) (3 valleys), at Γ (one valley, shared by 2 bands, 0.26 eV higher) and at a point near k = (0.35, 0.35, 0) (2 valleys, 0.28 eV higher). Here k is in the reciprocal axes of the conventional cell. Valleys with a barrier of under 15 meV between them count as one.", "The highest power factor is sought among the dopings of 10¹⁷ to 10²¹ per cm³ that give the coefficient the carriers' own sign, and leave the Fermi level within 0.5 eV of the gap. At 900 K it is still rising at one of those limits."]}, "run_times": {"this_property": ["r²SCAN+SOC single point with band energies, 4 runs (13 atoms, 4×4×4 k-mesh): from 10 s (bands at 5 k-points) to 33 s (bands at 68 k-points) on 16 vCPUs (AMD EPYC), summing to 72 s.", "Gaussian-process model of a hybrid's correction to the bands, 3 runs: 1 s each on 4 vCPUs (Intel Xeon), summing to 3 s.", "HSE06+SOC single point with band energies, 2 runs (13 atoms, 25 k-points, light settings): 4.0 min (bands at 12 k-points) and 6.1 min (bands at 18 k-points) on 16 vCPUs (AMD EPYC).", "BoltzTraP2, band interpolation and Boltzmann transport (13 atoms, 14 bands, 60 irreducible k-points): 5 s on 4 vCPUs (Intel Xeon).", "BoltzTraP2, band interpolation and search for valleys (13 atoms, 14 bands, 60 irreducible k-points): 2 s on 4 vCPUs (Intel Xeon).", "Together these used 3.0 vCPU-hours."]}}